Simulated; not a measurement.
{"formula": "K3YNp2Te6", "space_group": "C2/m", "property": "magnetic ground state among collinear orders", "method": {"name": "r²SCAN+rVV10", "program": "dft", "known_error": "On compounds of Ce, Yb and the actinides in our tests, it told rightly whether a magnet has a net moment or is an antiferromagnet in 29 of 41, and gave moments to 30 of 43 that have no magnetic order."}, "notes": ["The moments are spins alone, and a site's is that within a sphere whose radius is about 0.4 of its atom's shortest bond.", "A label such as Te1 counts that element's sites, in the structure's order.", "The values with spin–orbit coupling rest on a further run, with no atom moved and the spins started along c. All the others leave it out. A small change in an actinide's spin doesn't show that the coupling matters little.", "A partly filled 5f shell has several states in r²SCAN, and a calculation can end in one that is up to 0.1 eV per atom above the lowest, with another gap and another ranking of the magnetic orders.", "The moments on neptunium are the spins alone, without the orbital moment, which opposes the spin and is usually as large or larger. The real moments on neptunium, and their order, may be quite different, or they may vanish.", "With moments on an open 5f shell, the gap in r²SCAN+rVV10 was typically one to two thirds of HSE06's in our tests, both without spin–orbit coupling, which may narrow them.", "With spin–orbit coupling a gap in r²SCAN+rVV10 is usually too narrow, so it needn't be nearer the real one than the gap without."], "caution": "Some of these results are doubtful; see the notes after them.", "values": {"magnetic_order": "antiferromagnetic", "kind_of_order_is_decided_in_this_method": true, "net_moment_μB_per_formula_unit": 0.0, "site_moments_μB": {"Np": [3.85, -3.85], "Te1": [0.03, -0.03], "Te2": [0.03, -0.03, 0.0]}, "with_spin_orbit": {"sizes_of_spin_moments_μB": {"Np": 3.71}}, "without_it_on_the_same_k_points": {"sizes_of_spin_moments_μB": {"Np": 3.85}}}, "structure": {"cell": {"a": 7.867, "b": 13.653, "c": 8.512, "beta": 108.05}, "sites": [["K", "2a", 0, 0, 0], ["K", "4g", 0, 0.3314, 0], ["Y", "2d", 0, 0.5, 0.5], ["Np", "4h", 0, 0.1662, 0.5], ["Te", "4i", 0.2445, 0, 0.7157], ["Te", "8j", 0.235, 0.3364, 0.7149]], "relaxed_in": "r²SCAN+rVV10", "starting_structure": "a calculated one from the Alexandria database"}, "ground_state": {"method": "r²SCAN+rVV10", "program": "dft", "energy_above_hull_meV_per_atom": 0}, "notes_on_the_results": {"notes": ["By their coarse meshes of k-points, the list's energies can be several meV off.", "Spins are opposed in 1/3 of the Np–Np pairs at 4.55 Å. The spins form (110) layers 2.2 to 4.4 Å apart, two up and two down.", "This is the lowest state found from 12 collinear starts. The list's distances and energies, per Np, are from rougher runs with fewer k-points, on the structure relaxed from parallel spins. With the two compared states relaxed and with the full k-points, this state lies 15.8 meV per Np below parallel spins. The list leaves out further states, from −14.6 up.", "In its magnetic order, a distortion strains the crystal by up to 0.2%, which is averaged out in the structure that is given.", "The ground state's band edges weren't searched for again with spin–orbit coupling, so its gap with that may be too wide."]}}